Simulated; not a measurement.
{"formula": "BaCaLa2Ir", "space_group": "P4/mmm", "property": "optical response and colour of a metal", "method": {"name": "r²SCAN", "program": "dft", "known_error": "In our tests on 21 metals, its reflectance near 633 nm missed the measured one by 4 percentage points in the median, but by 19 to 28 in copper, TiN and AuAl₂, and in an earlier test by 38 in VN."}, "notes": ["The spectrum is that of independent particles, without local fields or spin–orbit coupling. The free electrons' damping isn't calculated, but taken as 0.1 eV. The transitions between bands are smeared by 0.1 eV, and their lifetimes, which would smooth peaks and dips, are left out.", "A reflectance is a flat surface's at normal incidence, and the colour is that of its mirror reflection in daylight. They and ε are means over polarisations. The film is free-standing and has that mean ε, and the sunlight is AM1.5G. The sphere is far smaller than the wavelength, and a value for a range is a mean over photon energy.", "r²SCAN misplaces the f levels of La, so the transitions from or to them are unreliable.", "The lowest plasmon is taken as the first energy at which ε₁ rises through zero with an ε₂ under 2, or under 5 if that zero is sharp. The strongest peak of energy loss can lie far higher. Over 8 eV ε₁ often grazes zero, so the plasmon can be many eV wide, and another zero could have counted. Its energy hasn't been tested against measurement."], "structure": {"cell": {"a": 5.672, "c": 6.002}, "sites": [["Ba", "1a", 0, 0, 0], ["Ca", "1c", 0.5, 0.5, 0], ["La", "2e", 0, 0.5, 0.5], ["Ir", "1d", 0.5, 0.5, 0.5]], "relaxed_in": "r²SCAN", "starting_structure": "a calculated one from the Alexandria database"}, "values": {"unscreened_plasma_energy_of_free_electrons_eV": 2.62, "polarisation_of_plasmon_and_onset": "none, as they are those of the mean ε", "lowest_plasmon_eV": 9.6, "interband_onset_eV": null, "reflectance_percent": {"450 nm": 49, "550 nm": 54, "633 nm": 53, "650 nm": 54}, "permittivity_at_633_nm": {"ε1": -0.96, "ε2": 16}, "interband_ε2": {"0.5 eV": 44, "0.75 eV": 32, "1 eV": 23, "1.25 eV": 20, "1.5 eV": 16, "2 eV": 16, "3 eV": 8.5, "5 eV": 4.0}, "plasmonic_quality_−ε1/ε2_at_633_nm": 0.06, "colour_CIELAB": {"L*": 78, "a*": -3, "b*": 4, "C*": 5}, "sunlight_absorbed_by_an_opaque_piece_percent": 46, "daylight_through_a_10_nm_film_percent": 30, "width_of_hyperbolic_range_eV": 0.0, "absorption_of_a_small_sphere_in_water_um2_per_um3": {"400 to 700 nm": 25, "700 to 1350 nm": 7.2}, "mean_interband_ε2_from_800_to_2500_nm": 27}, "ground_state": {"method": "r²SCAN", "program": "dft", "energy_above_hull_meV_per_atom": 51, "magnetic_order": "none"}, "notes_on_the_results": {"notes": ["The free electrons' plasma energy is 2.62 eV (2.6 across c and 2.7 along c). The mean ε₁ first rises through zero at 1.48 eV, but with an ε₂ of 16 that is too damped to count as a plasmon. The lowest zero that is sharp, or has little loss, is the plasmon at 9.60 eV.", "The mean ε₂ of the transitions between bands is already over 1 at 0.3 eV, the lowest energy that is looked at, so no onset is given. A clear window, in which it stays under 1 just above the plasmon, is looked for only where the plasmon lies under 5 eV.", "At 633 nm, by axis, ε is 1.8 + 18i across c and −6.5 + 12i along c. Depending on the polarisation, it reflects 51% across c and 59% along c, a contrast of 8 points.", "The absorption of a small sphere of it in water has no strong, clear peak between 0.5 and 5 eV, but rises to 100 μm² per μm³ by 5 eV. The sphere's plasmon needs ε₁ near −3.5 and a small ε₂.", "From 5.23 eV to 7.20 eV, ε₁ is negative for one polarisation and positive for another, and that is the widest of several such stretches. But to count as hyperbolic it has to be larger in size than ε₂ in both, and no such range is 0.05 eV wide. Within that stretch it comes nearest at 6.20 eV, where ε is −1.5 + 2.0i across c and 0.70 + 2.6i along c."]}, "run_times": {"this_property": ["r²SCAN single point with independent-particle optics (5 atoms, 320 k-points, 80-point k-mesh for the optics, 121 bands, k·p interpolation between the k-points): 51 s on 4 vCPUs (AMD EPYC)."]}}